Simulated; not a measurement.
{"formula": "SrMgPd2Ge2", "space_group": "P-3m1", "property": "orbital make-up of the electronic states", "method": {"name": "r²SCAN, with Löwdin's projections of the states", "program": "our DFT code", "known_error": "In our tests on 61 crystals, our DFT code and VASP agreed within 0.05 eV on a centre and 1 point on a share nine times in ten, but another choice of orbitals often changes a share by 10 to 60% of itself, and typically moves a centre by 0.1 eV, or by 0.3 for an early metal's d and 0.7 for a metal's p."}, "notes": ["Our DFT code projects the states on free atoms' orbitals, made orthogonal by Löwdin's method, and our own script averages over energy, so counts and shares are approximate.", "A shell's centre is the mean energy of the middle 80% of its filled states, over all its element's atoms, and its marks are the means around their 10% and 90% points. Its count includes its share of the bonds, so a formally empty shell has one too.", "Energies are from the Fermi level, and states are counted down to −12 eV, or −17 for Ge 4s and Ge 4p. A shell may have gaps between its marks, so its centre is a mean and needn't be a level. Weight in a distant band can pull a mark far out, and the centre too.", "Densities of states are of both spins, and are converged to about 5%, except beside narrow peaks and in dips. Those at the Fermi level are averaged over about 0.1 eV, so beside a steep edge they take in its tail.", "The rest of the states lies in shells that aren't named, such as most elements' outer s, or in no orbital, as between the atoms. Most metals' empty p shells aren't projected on, so their neighbours' counts and shares take in part of that weight.", "The empty d shell of Sr is projected on for the shares, and not for the counts.", "The d shell of Sr is wide enough to take in part of the neighbours' states, so its weight at the Fermi level can be too high."], "values": {"filled_shells": {"Pd 4d": {"electrons_per_atom": 9.4, "centre_eV": -3.59, "lower_mark_eV": -5.0, "upper_mark_eV": -2.0}, "Ge 4s": {"electrons_per_atom": 1.6, "centre_eV": -8.71, "lower_mark_eV": -10.0, "upper_mark_eV": -2.8}, "Ge 4p": {"electrons_per_atom": 3.4, "centre_eV": -2.86, "lower_mark_eV": -5.3, "upper_mark_eV": -0.5}}, "states_at_the_fermi_level_per_eV_per_atom": 0.4, "mean_states_per_eV_per_atom_in_ranges_from_the_fermi_level": {"−1.5 to 0 eV": 0.41, "−0.3 to 0 eV": 0.42, "0 to 0.3 eV": 0.39, "0 to 1.5 eV": 0.38}, "shares_at_the_fermi_level_percent": {"Ge 4p": 50, "Pd 4d": 20, "Sr 4d": 18, "Ge 4s": 3, "the rest": 10}, "states_at_the_fermi_level_per_eV_per_atom_of_its_element": {"Sr 4d": 0.43, "Pd 4d": 0.24, "Ge 4s": 0.032, "Ge 4p": 0.59}}, "structure": {"cell": {"a": 4.37, "c": 7.32}, "sites": [["Sr", "1a", 0, 0, 0], ["Mg", "1b", 0, 0, 0.5], ["Pd", "2d", "1/3", "2/3", 0.3505], ["Ge", "2d", "1/3", "2/3", 0.7098]], "relaxed_in": "r²SCAN", "starting_structure": "a calculated one from the Alexandria database"}, "ground_state": {"method": "r²SCAN", "program": "our DFT code", "energy_above_hull_meV_per_atom": 0, "magnetic_order": "none"}, "notes_on_the_results": {"notes": ["Within 1.5 eV of the Fermi level the density of states, per eV and atom and averaged over about 0.1 eV, is highest (0.63) at −0.90 eV. It stays above half of that from −1.28 to −0.68 eV. Within 1.5 eV of the Fermi level it is lowest (0.26) at the upper end of that range."]}, "run_times": {"this_property": ["Our DFT code, r²SCAN single point with density of states, 2 runs (6 atoms, 405 k-points, 2,601-point k-mesh for the density of states): 32 to 34 s each on 4 vCPUs (AMD EPYC).", "Of these, the runs added for the analysis of the shells (methods run: r²SCAN) used 2.1 vCPU-minutes.", "Of these, the runs added for the analysis of the Fermi level (methods run: r²SCAN) used 2.3 vCPU-minutes.", "A calculation may also rest on runs that weren't added for it."]}}